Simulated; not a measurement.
{"formula": "CsLiPtCl6", "space_group": "P312", "property": "electric field gradients and quadrupole couplings", "method": {"name": "r²SCAN+rVV10", "program": "dft", "known_error": "In our tests on 74 crystals, 83 quadrupole couplings of various elements lay typically 10% from the measured ones, and within 25% four times in five, though small ones can be far off."}, "notes": ["The gradients are for atoms at rest. Vzz is the tensor's principal value of largest size. A coupling is the size of eQVzz/h, for the isotope's tabulated quadrupole moment Q (Stone, IAEA, INDC(NDS)-0833, 2021).", "Spin–orbit coupling is left out, which can move the gradients at and beside Pt. In our tests it moved some heavy elements' by next to nothing, and Bi's in Bi₂Se₃ by over half.", "The remaining notes are on the crystal's structure and ground state.", "In our tests on compounds of Rh, Ir, Pd, Pt or Au with oxygen or a halogen, the gap in r²SCAN+rVV10 was typically 30 to 50% narrower than HSE06's, which may itself be too wide.", "With spin–orbit coupling a gap in r²SCAN+rVV10 is usually too narrow, so it needn't be nearer the real one than the gap without."], "values": {"sites": {"Cs": {"Vzz_1e21_V_per_m2": -8.93, "asymmetry": 0.0, "isotope": "133Cs", "quadrupole_coupling_size_MHz": 0.74, "highest_NQR_line_MHz": 0.159}, "Li": {"Vzz_1e21_V_per_m2": 0.026, "asymmetry": 0.0, "isotope": "7Li", "quadrupole_coupling_size_MHz": 0.025, "highest_NQR_line_MHz": 0.013}, "Pt": {"Vzz_1e21_V_per_m2": null}, "Cl": {"Vzz_1e21_V_per_m2": 27.2, "asymmetry": 0.15, "Vzz_axis": "towards a neighbouring Pt", "isotope": "35Cl", "quadrupole_coupling_size_MHz": 53.8, "highest_NQR_line_MHz": 27.0}}}, "structure": {"cell": {"a": 6.278, "c": 7.789}, "sites": [["Cs", "1a", 0, 0, 0], ["Li", "1d", "1/3", "2/3", 0.5], ["Pt", "1f", "2/3", "1/3", 0.5], ["Cl", "6l", 0.3715, 0.0232, 0.6729]], "relaxed_in": "r²SCAN+rVV10", "starting_structure": "a calculated one from the Alexandria database"}, "ground_state": {"method": "r²SCAN+rVV10", "program": "dft", "energy_above_hull_meV_per_atom": 78, "magnetic_order": "none"}, "notes_on_the_results": {"notes": ["In 10²¹ V/m², Vzz comes out as +1.15 (asymmetry 0.00) at Pt. That isn't given as a value, since it's what is left of large parts that cancel, on which our codes have disagreed.", "Among the atoms of Cl, Vzz lies along 6 different directions.", "By Löwdin's projections, Cl's p orbital along the axis of Vzz holds 1.51 electrons, and the two across it 1.95 each on average. These counts move charge from anions to cations, so they compare only between sites with like neighbours, and to about 0.03 electron. In our tests such counts followed large changes of a gradient, but not always those of about 10%."]}, "run_times": {"this_property": ["r²SCAN+rVV10 single point with electric field gradients (9 atoms, 180 k-points): 24 s on 4 vCPUs (Intel Xeon).", "r²SCAN+rVV10 single point (9 atoms, 180 k-points): 28 s on 4 vCPUs (Intel Xeon).", "Together these used 3.5 vCPU-minutes."]}}